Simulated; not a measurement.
{"material": "amorphous SiO₂/largely crystalline HfO₂ with an oxide layer of 50% Ce and 50% Gd, at 10.9×10¹⁴ cations/cm²", "family": "thinner and thicker dipole layers between amorphous silica and largely crystalline hafnia", "design": {"dopant": "Ce", "codopant": "Gd", "share": 50, "cations": 12}, "added_cations_1e14_per_cm2": {"Ce": 5.44, "Gd": 5.44}, "method": "Learned potentials made this structure. NEP89 quenched the two films, and PET-MAD relaxed them, and then, with every mass set to 25 u, melted the middle of the stack at 5000 K, held it at 3200 K for 4.5 ps, cooled it to 1400 K in 9 ps and then to 100 K, and relaxed it. r²SCAN in VASP at 420 eV (PAW, Γ point, dipole correction) then relaxed it for up to 12 steps, towards 0.12 eV/Å. Atoms tagged 0 stayed where the potentials put them, and those tagged 2 moved as one body. A threshold shift is the vacuum step of a blank, which is the same stack with a layer of HfO₂, less this stack's. The learned potential is poor for open 4f shells, so it melted Y in place of Gd, and only the DFT relaxation tells the two apart. There Gd is trivalent, with its 4f electrons held in the core, so their levels are left out of the gap. Our DFT code has no PAW file of Eu, Gd or Yb with 4f in the core, so VASP calculated these cells. The undoped ones are our DFT code's. The blank's layer has as many cations as this one. What HSE06 adds to the blank is taken from a blank with eight. No cell was tested for whether bonds still join the silica to the hafnia.", "check_against_measurements": "At this dose the method failed its check. With La, Al and Y, mean shifts from the blank were 0.37 V off, where predicting no shift gives 0.29, though the three came out in the measured order. From the stack with no layer, which wasn't the check's zero, they were 0.20 V off. The measured values were interpolated or scaled from other doses, and the other elements and quantities are unchecked at this one. No measured shift was compared for Ce. Measured with Gd alone, in other stacks: about −0.35 V from a cap of unknown dose, though +0.11 V without the gate's silicon overlayer (Caraveo-Frescas et al., Applied Physics Letters, 2012).", "limits": "There is no silicon channel, gate metal or fixed charge, and the layer was put at the interface by hand. The potentials have no explicit long-range electrostatics. PET-MAD's energies favour large dipoles more than r²SCAN's do, so it probably exaggerates differences between layers. The slab's free faces can set its gap. The melt's height is fixed by an assumed volume for each oxide, which the added thickness mostly repeats.", "note": "This is one small glass. Its step scatters from glass to glass by 0.6 to 1.2 V, depending on the layer, so only the mean of many is a prediction. A state's shares are of its weight inside VASP's PAW spheres, and another division would give other shares.", "zero_of_the_shifts": "The blank only adds HfO₂ to HfO₂, which should shift nothing, yet its vacuum step lies 0.41 ± 0.05 V from that of the stack with no layer, for an unknown cause. So the zero of these shifts is unsure by about that much, and those from the blank were mostly more negative than the measured ones.", "threshold_shift_of_all_cells_V": {"mean": -0.702, "standard_error": 0.07, "cells": 125, "mean_from_the_stack_with_no_layer": -0.285}, "r2SCAN": {"vacuum_step_hafnia_less_silica_eV": -2.173, "slab_gap_eV": 1.404, "highest_filled_state_shares": {"O": 0.93, "Si": 0.01, "Hf": 0.0, "Gd": 0.05, "Ce": 0.01}, "lowest_empty_state_shares": {"O": 0.01, "Si": 0.0, "Hf": 0.0, "Gd": 0.0, "Ce": 0.99}, "threshold_shift_V": 1.143, "largest_force_left_eV_per_angstrom": 0.22, "dopants": {"Ce": {"effective_coordination_number": 5.16, "oxygen_bond_angstrom": 2.257, "share_of_its_oxygens_on_Si": 0.4, "share_of_its_oxygens_on_Hf": 0.36}, "Gd": {"effective_coordination_number": 5.12, "oxygen_bond_angstrom": 2.268, "share_of_its_oxygens_on_Si": 0.42, "share_of_its_oxygens_on_Hf": 0.38}}, "Si_O_Si_bridges": 40, "oxygens_on_one_Si": 16, "O_O_bonds": 0}, "structure_from_the_learned_potentials": {"cell_angstrom": [10.5, 10.5, 31.0], "elements": "O Si O Si O O Si Si O Si O Si O O O O Si O O O O Si Si O O O Si O O O O O Si O O O O Si O O O O Si O O Si Si Si O O O Si O O Si O O O O O O Si Si O O O O O Si Si Si Si O Hf O O Hf O O O Hf Hf O O O Hf O Hf O Hf O O Hf O O O O Hf O O O O O Hf Hf O O Hf Hf O O Hf Hf O Hf O O Hf O O O O O O O O Hf O Hf O Hf O O O O O O Hf O O O Hf Hf Hf O O O Gd O O O Gd O O Gd O O Gd O O O O Ce Ce O O Ce O Gd O Ce Ce Ce O Gd O O", "tags": "001110000111110001010111100110010101011101101011111100110110000000000011112222222112121111212222121111112121222222222121111222211122121211112111111111111111111111111111111111111", "positions_angstrom": [[10.264, 2.8, 5.447], [2.263, 7.018, 6.992], [8.45, 3.278, 14.069], [8.037, 1.723, 13.647], [3.674, 7.115, 10.882], [3.798, 2.827, 8.237], [10.419, 5.594, 7.487], [8.931, 3.667, 5.956], [3.517, 6.931, 5.989], [8.933, 4.619, 13.214], [3.435, 1.606, 10.833], [4.244, 2.609, 9.827], [6.923, 7.4, 11.964], [5.46, 10.07, 11.053], [2.628, 7.058, 8.572], [5.298, 7.05, 7.812], [6.586, 6.3, 8.405], [2.286, 4.369, 12.366], [7.691, 7.498, 8.47], [8.914, 6.404, 10.539], [1.378, 5.684, 6.808], [9.938, 0.042, 15.572], [3.958, 8.921, 15.357], [9.13, 2.519, 9.923], [10.481, 0.418, 10.703], [4.754, 1.205, 6.295], [3.985, 2.627, 6.632], [7.789, 0.305, 9.996], [4.281, 3.033, 13.22], [5.816, 10.239, 8.266], [1.142, 0.468, 6.078], [6.474, 1.355, 13.575], [9.658, 3.0, 8.517], [4.07, 9.288, 13.747], [2.437, 2.69, 6.084], [1.167, 6.704, 12.955], [10.167, 6.987, 8.264], [7.45, 6.12, 11.197], [5.734, 1.897, 9.823], [0.005, 6.658, 17.031], [7.506, 3.908, 5.17], [1.566, 8.617, 10.588], [6.18, 0.308, 9.766], [3.308, 9.922, 7.388], [8.79, 0.777, 14.707], [5.055, 7.336, 6.225], [0.461, 9.582, 9.925], [9.062, 7.438, 9.317], [6.488, 5.718, 9.922], [8.693, 1.483, 12.213], [9.527, 8.849, 9.845], [1.094, 5.414, 12.021], [1.452, 8.335, 6.484], [1.031, 9.946, 8.484], [2.288, 7.198, 10.142], [4.318, 4.017, 10.679], [5.306, 8.948, 6.002], [1.296, 5.948, 10.502], [2.413, 8.578, 15.884], [5.923, 6.235, 5.36], [10.247, 4.506, 8.67], [1.723, 9.815, 7.062], [6.281, 4.722, 5.931], [6.855, 5.044, 7.42], [4.933, 3.802, 6.003], [8.547, 2.899, 7.339], [9.44, 5.187, 6.266], [0.447, 2.175, 7.932], [0.943, 2.064, 6.363], [4.836, 10.209, 6.96], [3.899, 4.302, 12.249], [9.008, 1.112, 10.701], [4.092, 5.848, 22.036], [0.679, 9.37, 20.512], [0.609, 6.466, 25.767], [0.604, 8.908, 25.828], [9.358, 2.52, 25.406], [2.354, 6.515, 23.808], [4.104, 6.465, 25.765], [2.356, 1.268, 23.824], [2.354, 7.761, 25.397], [7.521, 9.379, 20.52], [7.631, 7.855, 21.898], [9.355, 9.24, 24.015], [5.546, 8.251, 20.567], [5.857, 2.52, 25.406], [4.113, 2.642, 22.137], [5.785, 1.716, 21.714], [4.0, 5.766, 17.885], [2.231, 6.681, 21.75], [5.852, 6.519, 23.807], [5.827, 3.161, 20.129], [0.608, 5.102, 24.29], [2.355, 3.986, 24.009], [7.606, 8.908, 25.83], [0.606, 3.664, 25.825], [7.674, 0.126, 22.147], [9.355, 7.764, 25.399], [1.349, 4.362, 18.202], [9.322, 8.267, 20.056], [7.578, 5.306, 22.134], [6.045, 4.651, 16.101], [5.908, 0.322, 20.163], [9.35, 6.774, 21.633], [4.106, 10.354, 24.306], [0.501, 7.904, 21.934], [9.358, 6.516, 23.811], [0.619, 4.202, 20.259], [7.607, 10.356, 24.309], [5.857, 3.99, 24.011], [7.607, 1.222, 25.783], [2.356, 2.517, 25.406], [0.606, 10.354, 24.307], [9.359, 3.986, 24.007], [7.609, 5.102, 24.288], [0.609, 1.22, 25.783], [4.104, 8.906, 25.827], [9.372, 1.523, 21.693], [4.107, 1.22, 25.782], [7.649, 2.679, 21.874], [2.65, 8.383, 20.824], [6.384, 5.766, 19.848], [0.528, 0.144, 22.149], [5.857, 9.244, 24.019], [7.609, 3.665, 25.821], [5.856, 1.272, 23.824], [5.855, 7.762, 25.397], [0.964, 1.704, 17.996], [9.255, 1.751, 18.219], [9.331, 5.416, 20.143], [4.105, 5.102, 24.29], [2.355, 9.24, 24.015], [4.126, 0.122, 22.159], [9.357, 1.266, 23.825], [0.606, 5.324, 22.131], [7.604, 6.467, 25.761], [9.56, 3.332, 16.934], [2.407, 1.713, 21.726], [9.334, 2.953, 19.922], [9.338, 0.314, 20.02], [4.105, 3.663, 25.822], [7.601, 4.146, 20.431], [4.079, 9.697, 20.306], [5.949, 6.603, 21.642], [3.302, 3.26, 16.518], [4.876, 7.605, 15.754], [4.131, 9.117, 18.386], [4.916, 7.786, 12.322], [4.353, 10.343, 16.097], [0.989, 8.958, 18.484], [10.274, 4.492, 12.332], [9.199, 8.336, 17.692], [7.666, 4.896, 12.246], [9.932, 8.94, 15.368], [5.863, 0.402, 17.757], [1.704, 5.991, 19.97], [4.534, 5.591, 13.056], [0.599, 7.189, 14.865], [2.101, 5.57, 15.711], [7.342, 1.945, 17.977], [7.138, 9.147, 18.473], [2.469, 3.244, 20.27], [4.579, 0.979, 12.608], [2.312, 0.063, 17.459], [0.869, 0.816, 15.55], [7.696, 6.77, 17.27], [3.966, 3.533, 18.756], [2.267, 0.316, 20.16], [8.201, 4.978, 16.249], [9.324, 0.054, 17.116], [1.189, 3.29, 16.363], [4.262, 5.152, 15.392], [1.94, 6.632, 17.854], [0.561, 2.687, 21.765], [5.758, 7.276, 18.073], [9.225, 5.673, 14.436], [4.033, 1.433, 18.421]]}, "structure_after_r2SCAN": {"cell_angstrom": [10.5, 10.5, 31.0], "elements": "O Si O Si O O Si Si O Si O Si O O O O Si O O O O Si Si O O O Si O O O O O Si O O O O Si O O O O Si O O Si Si Si O O O Si O O Si O O O O O O Si Si O O O O O Si Si Si Si O Hf O O Hf O O O Hf Hf O O O Hf O Hf O Hf O O Hf O O O O Hf O O O O O Hf Hf O O Hf Hf O O Hf Hf O Hf O O Hf O O O O O O O O Hf O Hf O Hf O O O O O O Hf O O O Hf Hf Hf O O O Gd O O O Gd O O Gd O O Gd O O O O Ce Ce O O Ce O Gd O Ce Ce Ce O Gd O O", "tags": "001110000111110001010111100110010101011101101011111100110110000000000011112222222112121111212222121111112121222222222121111222211122121211112111111111111111111111111111111111111", "positions_angstrom": [[10.264, 2.8, 5.447], [2.263, 7.018, 6.992], [8.305, 3.22, 13.996], [7.895, 1.668, 13.556], [3.638, 7.002, 10.91], [3.798, 2.827, 8.237], [10.419, 5.594, 7.487], [8.931, 3.667, 5.956], [3.517, 6.931, 5.989], [8.817, 4.544, 13.144], [3.354, 1.556, 10.746], [4.224, 2.579, 9.803], [6.851, 7.342, 12.033], [5.396, 10.023, 11.023], [2.628, 7.058, 8.572], [5.298, 7.05, 7.812], [6.586, 6.3, 8.405], [2.181, 4.298, 12.285], [7.691, 7.498, 8.47], [8.863, 6.426, 10.56], [1.378, 5.684, 6.808], [9.626, -0.012, 15.578], [3.621, 8.851, 15.342], [9.12, 2.49, 9.918], [10.506, 0.414, 10.696], [4.754, 1.205, 6.295], [3.985, 2.627, 6.632], [7.767, 0.276, 10.036], [4.056, 2.893, 13.255], [5.816, 10.239, 8.266], [1.142, 0.468, 6.078], [6.344, 1.334, 13.356], [9.658, 3.0, 8.517], [3.84, 9.238, 13.756], [2.437, 2.69, 6.084], [1.108, 6.632, 12.949], [10.167, 6.987, 8.264], [7.391, 6.114, 11.184], [5.703, 1.862, 9.855], [-0.309, 6.599, 16.99], [7.506, 3.908, 5.17], [1.582, 8.602, 10.586], [6.165, 0.28, 9.769], [3.308, 9.922, 7.388], [8.49, 0.754, 14.736], [5.055, 7.336, 6.225], [0.474, 9.573, 9.921], [9.061, 7.437, 9.318], [6.436, 5.733, 9.915], [8.745, 1.405, 12.233], [9.544, 8.834, 9.87], [1.013, 5.374, 11.97], [1.452, 8.335, 6.484], [1.031, 9.946, 8.484], [2.272, 7.167, 10.136], [4.309, 3.937, 10.728], [5.306, 8.948, 6.002], [1.221, 5.953, 10.472], [2.068, 8.501, 15.835], [5.923, 6.235, 5.36], [10.247, 4.506, 8.67], [1.723, 9.815, 7.062], [6.281, 4.722, 5.931], [6.855, 5.044, 7.42], [4.933, 3.802, 6.003], [8.547, 2.899, 7.339], [9.44, 5.187, 6.266], [0.447, 2.175, 7.932], [0.943, 2.064, 6.363], [4.836, 10.209, 6.96], [3.79, 4.176, 12.263], [9.016, 1.079, 10.695], [3.684, 5.852, 21.997], [0.299, 9.351, 20.506], [0.187, 6.507, 25.707], [0.182, 8.949, 25.769], [8.937, 2.561, 25.346], [1.933, 6.556, 23.749], [3.682, 6.506, 25.706], [1.934, 1.309, 23.765], [1.933, 7.802, 25.338], [7.123, 9.372, 20.498], [7.223, 7.855, 21.851], [8.933, 9.281, 23.956], [5.13, 8.263, 20.562], [5.436, 2.561, 25.346], [3.716, 2.635, 21.926], [5.405, 1.696, 21.651], [3.637, 5.632, 17.903], [1.829, 6.689, 21.708], [5.43, 6.56, 23.748], [5.5, 3.105, 20.012], [0.186, 5.144, 24.23], [1.934, 4.027, 23.949], [7.185, 8.949, 25.771], [0.184, 3.706, 25.765], [7.252, 0.146, 22.102], [8.934, 7.805, 25.339], [0.924, 4.356, 18.2], [8.938, 8.283, 20.062], [7.162, 5.323, 22.096], [5.715, 4.58, 16.17], [5.528, 0.293, 20.126], [8.944, 6.79, 21.602], [3.684, 10.395, 24.247], [0.107, 7.894, 21.906], [8.937, 6.557, 23.752], [0.198, 4.207, 20.245], [7.185, 10.397, 24.249], [5.436, 4.031, 23.952], [7.185, 1.264, 25.724], [1.935, 2.559, 25.347], [0.184, 10.396, 24.247], [8.938, 4.027, 23.947], [7.188, 5.143, 24.228], [0.188, 1.262, 25.723], [3.682, 8.947, 25.767], [8.956, 1.537, 21.651], [3.685, 1.261, 25.722], [7.24, 2.697, 21.829], [2.263, 8.395, 20.83], [5.969, 5.746, 19.839], [0.108, 0.151, 22.104], [5.435, 9.285, 23.959], [7.188, 3.706, 25.761], [5.435, 1.313, 23.765], [5.433, 7.803, 25.338], [0.589, 1.676, 17.986], [8.893, 1.708, 18.216], [8.92, 5.427, 20.122], [3.684, 5.143, 24.23], [1.933, 9.282, 23.956], [3.711, 0.134, 22.107], [8.935, 1.308, 23.766], [0.193, 5.34, 22.086], [7.182, 6.508, 25.702], [9.214, 3.273, 16.918], [1.977, 1.693, 21.666], [8.928, 2.962, 19.882], [8.915, 0.328, 19.985], [3.684, 3.704, 25.763], [7.213, 4.158, 20.405], [3.676, 9.708, 20.258], [5.537, 6.616, 21.608], [2.99, 3.174, 16.589], [4.499, 7.507, 15.742], [3.666, 9.001, 18.379], [4.809, 7.641, 12.457], [3.969, 10.266, 16.116], [0.642, 8.881, 18.488], [10.178, 4.461, 12.289], [8.842, 8.286, 17.676], [7.573, 4.833, 12.166], [9.574, 8.893, 15.348], [5.518, 0.38, 17.724], [1.342, 5.96, 19.945], [4.414, 5.439, 13.128], [0.306, 7.151, 14.796], [1.776, 5.456, 15.708], [7.007, 1.92, 17.888], [6.761, 9.112, 18.466], [1.978, 3.177, 20.203], [4.401, 0.862, 12.51], [1.941, -0.023, 17.451], [0.579, 0.727, 15.561], [7.345, 6.703, 17.232], [3.592, 3.464, 18.822], [1.838, 0.289, 20.131], [7.89, 4.922, 16.176], [9.04, 0.021, 17.127], [0.834, 3.236, 16.382], [3.928, 4.99, 15.392], [1.609, 6.582, 17.824], [0.136, 2.691, 21.738], [5.398, 7.198, 18.07], [9.053, 5.596, 14.382], [3.633, 1.302, 18.503]]}, "run_times": ["melt and quench of 2 cells with the learned potential PET-MAD, 64 runs (177 atoms): 2,506 to 5,642 s each on 4 vCPUs (AMD EPYC, Intel Xeon).", "r²SCAN relaxation in VASP, 128 runs (177 atoms): 2,319 to 20,330 s each on 16 vCPUs (AMD EPYC, Intel Xeon).", "HSE06 single point in VASP, 4 runs (177 atoms): 1,984 to 5,320 s each on 16 vCPUs (AMD EPYC)."]}